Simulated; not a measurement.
{"formula": "LiNi2P2", "space_group": "I4/mmm", "property": "optical response and colour of a metal", "method": {"name": "r²SCAN", "program": "dft", "known_error": "In our tests on 21 metals, its reflectance near 633 nm missed the measured one by 4 percentage points in the median, but by 19 to 28 in copper, TiN and AuAl₂, and in an earlier test by 38 in VN."}, "notes": ["The spectrum is that of independent particles, without local fields or spin–orbit coupling. The free electrons' damping isn't calculated, but taken as 0.1 eV. The transitions between bands are smeared by 0.1 eV, and their lifetimes, which would smooth peaks and dips, are left out.", "A reflectance is a flat surface's at normal incidence, and the colour is that of its mirror reflection in daylight. They and ε are means over polarisations. The film is free-standing and has that mean ε, and the sunlight is AM1.5G. The sphere is far smaller than the wavelength, and a value for a range is a mean over photon energy. The dip is the lowest clear local minimum from 390 to 750 nm, and its place is only rough.", "The lowest plasmon is taken as the first energy at which ε₁ rises through zero with an ε₂ under 2, or under 5 if that zero is sharp. The strongest peak of energy loss can lie far higher. Over 8 eV ε₁ often grazes zero, so the plasmon can be many eV wide, and another zero could have counted. Its energy hasn't been tested against measurement."], "values": {"unscreened_plasma_energy_of_free_electrons_eV": 4.51, "polarisation_of_plasmon_and_onset": "none, as they are those of the mean ε", "lowest_plasmon_eV": 20.47, "interband_onset_eV": null, "reflectance_percent": {"450 nm": 35, "550 nm": 39, "633 nm": 56, "650 nm": 58}, "permittivity_at_633_nm": {"ε1": -5.8, "ε2": 9.7}, "dip_in_reflectance": {"wavelength_nm": 410, "reflectance_percent": 25}, "interband_ε2": {"0.5 eV": 47, "0.75 eV": 33, "1 eV": 28, "1.25 eV": 16, "1.5 eV": 15, "2 eV": 8.3, "3 eV": 5.5, "5 eV": 6.1}, "plasmonic_quality_−ε1/ε2_at_633_nm": 0.6, "colour_CIELAB": {"L*": 71, "a*": 5, "b*": 9, "C*": 10}, "sunlight_absorbed_by_an_opaque_piece_percent": 45, "daylight_through_a_10_nm_film_percent": 47, "width_of_hyperbolic_range_eV": 0.0, "absorption_of_a_small_sphere_in_water_um2_per_um3": {"400 to 700 nm": 24, "700 to 1350 nm": 8.0}, "mean_interband_ε2_from_800_to_2500_nm": 26}, "structure": {"cell": {"a": 3.733, "c": 9.143}, "sites": [["Li", "2a", 0, 0, 0], ["Ni", "4d", 0, 0.5, 0.25], ["P", "4e", 0, 0, 0.3817]], "relaxed_in": "r²SCAN", "starting_structure": "a measured one from the Crystallography Open Database"}, "ground_state": {"method": "r²SCAN", "program": "dft", "energy_above_hull_meV_per_atom": 0, "magnetic_order": "none"}, "notes_on_the_results": {"notes": ["The mean ε₁ first rises through zero at 2.20 eV, but with an ε₂ of 7.3 that is too damped to count as a plasmon. The lowest zero that is sharp, or has little loss, is the plasmon at 20.47 eV.", "Up to 8 eV, the mean ε₂ of the transitions between bands has local peaks of 14 at 4.0 eV and 6.6 at 5.8 eV. It is already over 1 at 0.3 eV, the lowest energy that is looked at, so no onset is given. A clear window, in which it stays under 1 just above the plasmon, is looked for only where the plasmon lies under 5 eV.", "At 633 nm, by axis, ε is −3.2 + 8.4i across c and −11 + 12i along c. Depending on the polarisation, it reflects 49% across c and 68% along c, a contrast of 19 points.", "Between 0.5 and 5 eV, a small sphere of it in water absorbs with its most prominent peak at 2.68 eV, where its cross-section for each volume is 32 μm² per μm³ and ε is −1.3 + 4.7i for the polarisation that absorbs most. By 5 eV that cross-section has risen further, to 74. The sphere's plasmon needs ε₁ near −3.5 and a small ε₂.", "From 2.08 eV to 2.76 eV, ε₁ is negative for one polarisation and positive for another, and that is the widest of several such stretches. But to count as hyperbolic it has to be larger in size than ε₂ in both, and no such range is 0.05 eV wide. Within that stretch it comes nearest at 2.33 eV, where ε is 3.8 + 8.7i across c and −3.3 + 7.4i along c."]}, "run_times": {"this_property": ["r²SCAN single point with independent-particle optics (5 atoms, 972 k-points, 31 empty bands): 4.0 min on 4 vCPUs (AMD EPYC)."]}}